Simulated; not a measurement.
{"formula": "PrTeCl", "space_group": "P4/nmm", "property": "infrared spectrum", "method": {"name": "r²SCAN+rVV10, from the harmonic vibrations at Γ and the Born charges, with the response to a field in r²SCAN", "program": "our DFT code", "known_error": "In our tests of r²SCAN on 200 measured infrared and Raman lines of 41 crystals, half of the frequencies were within 1.6% and nine in ten within 7%, soft ones worst, but no intensity was compared with a measurement; none of those tests used our PAW files with 4f in the core."}, "notes": ["By symmetry, the optical modes are 2A1g + B1g + 3Eg, seen in Raman spectra alone; and 2A2u + 2Eu, seen in infrared spectra alone.", "Only a few kinds of bond are examined in naming a mode's motion, so it may also stretch others.", "The lines are at their harmonic, transverse frequencies. Stability away from Γ wasn't calculated. Intensities are areas, averaged over directions and for a mole of the formula as it's written. A relative one has the largest as 100, and is null where symmetry forbids the line. Brackets give the direction of the field that is absorbed. Only the main shares of the kinetic energy are given.", "The values leave out spin–orbit coupling.", "The remaining notes are on the crystal's structure and ground state.", "Pr is calculated as trivalent, with its 4f electrons held in the core, so their moment and levels are left out. Its PAW file is pslibrary's, regenerated with an added f projector that was set by agreement with VASP.", "With spin–orbit coupling a gap in r²SCAN+rVV10 is usually too narrow, so it needn't be nearer the real one than the gap without.", "The ground state's values with spin–orbit coupling are our DFT code's without it, plus the changes that VASP finds in r²SCAN, since our DFT code can't add it with our PAW files that hold 4f electrons in the core."], "caution": "The crystal's structure or ground state is in some doubt; see the notes after the results.", "structure": {"origin_choice": 2, "cell": {"a": 4.484, "c": 8.239}, "sites": [["Pr", "2c", 0.25, 0.25, 0.2397], ["Te", "2c", 0.25, 0.25, 0.6363], ["Cl", "2a", 0.75, 0.25, 0]], "relaxed_in": "r²SCAN+rVV10", "starting_structure": "a calculated one from the Materials Project"}, "values": {"infrared_active_lines": 4, "strongest_line_cm-1": 150, "its_intensity_km_per_mol": 306, "total_intensity_km_per_mol": 744, "highest_polar_longitudinal_frequency_cm-1": 249, "lines": [{"frequency_cm-1": 67, "symmetry": "Eg", "relative_intensity": null, "raman_active": true, "kinetic_energy": "Pr 66%, Te 33%"}, {"frequency_cm-1": 99, "symmetry": "Eu (⊥ c)", "relative_intensity": 53, "raman_active": false, "kinetic_energy": "Te 57%, Pr 27%, Cl 16%"}, {"frequency_cm-1": 114, "symmetry": "Eg", "relative_intensity": null, "raman_active": true, "kinetic_energy": "Te 67%, Pr 32%"}, {"frequency_cm-1": 118, "symmetry": "A1g", "relative_intensity": null, "raman_active": true, "kinetic_energy": "Te 94%"}, {"frequency_cm-1": 134, "symmetry": "A2u (∥ c)", "relative_intensity": 33, "raman_active": false, "kinetic_energy": "Te 52%, Pr 48%"}, {"frequency_cm-1": 144, "symmetry": "A1g", "relative_intensity": null, "raman_active": true, "kinetic_energy": "Pr 94%"}, {"frequency_cm-1": 150, "symmetry": "Eu (⊥ c)", "relative_intensity": 100, "raman_active": false, "kinetic_energy": "Cl 72%, Pr 27%", "motion": "stretches Pr–Cl"}, {"frequency_cm-1": 160, "symmetry": "B1g", "relative_intensity": null, "raman_active": true, "kinetic_energy": "Cl 100%", "motion": "stretches Pr–Cl"}, {"frequency_cm-1": 208, "symmetry": "A2u (∥ c)", "relative_intensity": 57, "raman_active": false, "kinetic_energy": "Cl 88%", "motion": "stretches Pr–Cl"}, {"frequency_cm-1": 253, "symmetry": "Eg", "relative_intensity": null, "raman_active": true, "kinetic_energy": "Cl 99%", "motion": "stretches Pr–Cl"}]}, "ground_state": {"method": "r²SCAN+rVV10", "program": "our DFT code", "energy_above_hull_meV_per_atom": 0, "magnetic_order_without_4f_moments": "none"}, "notes_on_the_results": {"notes": ["The Born charges, as means over directions and each element's atoms, are 4.09 for Pr, −2.41 for Te and −1.68 for Cl. A line's dipole needn't follow from the mean Born charges, since their principal values run from −2.88 to −1.47 for Te and from −2.39 to −1.32 for Cl.", "The remaining notes are on the crystal's structure and ground state.", "The ground state's band edges weren't searched for again with spin–orbit coupling, so its gap with that may be too wide.", "At its size, the gap in r²SCAN+rVV10 is typically 20 to 40% too narrow, by our tests, and can be under half the real one."]}, "run_times": {"this_property": ["Our DFT code, r²SCAN+rVV10 finite-difference Γ-point phonons with their ground state (6 atoms, 216 k-points): 59 s on 16 vCPUs (AMD EPYC).", "Our DFT code, r²SCAN DFPT permittivity and Born charges with their ground state (6 atoms, 216 k-points, 288-point k-mesh for the field's response in a reduced basis, 1,440-point k-mesh for the sum of the electric susceptibility): 99 s on 16 vCPUs (AMD EPYC).", "Together these used 42 vCPU-minutes."]}}